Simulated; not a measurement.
{"formula": "Ce5C2Br9", "space_group": "Pnma", "property": "a calculation that gave no result", "of": {"calculation": "a fit to the energies of spin orders", "settings": {"transition": "Curie"}}, "method": {"name": "a fit to the energies of spin orders, for the crystal as relaxed in r²SCAN+U (U = 1 eV on Ce)", "program": "The DFT code for the ground state"}, "notes": ["The remaining notes are on the crystal's structure and ground state.", "In our tests on UO₂, CeO₂ and CeF₃, the gap in r²SCAN+U was about 1 to 3 eV too narrow (against the measured gaps in Chen and Kaltsoyannis, J. Phys. Chem. C 126, 11426, 2022; Lukens et al., Chemical Science, 2023; and Itoh et al., Journal of Luminescence, 2009).", "r²SCAN+U can choose the wrong magnetic order, or give one to a crystal that really has none."], "caution": "The crystal's structure or ground state is in some doubt; see the notes after the results.", "structure": {"cell": {"a": 11.31, "b": 9.929, "c": 16.673}, "sites": [["Ce", "4c", 0.0376, 0.25, 0.0648], ["Ce", "4c", 0.069, 0.25, 0.8416], ["Ce", "4c", 0.366, 0.25, 0.1455], ["Ce", "8d", 0.1918, 0.5468, 0.4484], ["C", "4c", 0.1793, 0.25, 0.9561], ["C", "4c", 0.2553, 0.25, 0.0269], ["Br", "4c", 0.1183, 0.25, 0.4365], ["Br", "4c", 0.1341, 0.25, 0.2262], ["Br", "4c", 0.3399, 0.25, 0.7907], ["Br", "8d", 0.0688, 0.0359, 0.6085], ["Br", "8d", 0.1149, 0.5726, 0.0594], ["Br", "8d", 0.1311, 0.5508, 0.8233]], "relaxed_in": "r²SCAN+U (U = 1 eV on Ce)", "starting_structure": "a measured one from the Crystallography Open Database"}, "ground_state": {"method": "r²SCAN+U", "program": "dft", "energy_above_hull_meV_per_atom": 0, "magnetic_order": "ferrimagnetic", "kind_of_order_is_decided_in_this_method": false}, "notes_on_the_results": {"notes": ["The calculation in r²SCAN+U (U = 1 eV on Ce) gave no ordering temperature. The couplings were to be fitted to the energies of collinear orders. 13 runs were made, in cells of up to 64 atoms, of which 11 are left out, for moments that changed their sizes or directions. The k-meshes have 8 points. That leaves too few to fix the couplings, so there are no values. Spins that turn over or change size with their order don't follow a Heisenberg model.", "The remaining notes are on the crystal's structure and ground state.", "Two compounds that might be among its lowest competing phases, Ce₅C₂Br₈ (structure by analogy, space group P-1, with 60 atoms in its primitive cell) and Ce₁₂C₆Br₁₇ (structure by analogy, space group C2/c, with 70 atoms in its primitive cell), went uncalculated, so the energy above the hull may be too low.", "The magnetic order is undecided, since the runs disagree on how the lowest states rank. Its opposed Ce moments are equal, as in an antiferromagnet, and it counts as ferrimagnetic only because no symmetry relates their sites.", "The electrons with a U may settle in several states, and the search for others didn't end, so a lower one may have been missed."]}, "run_times": {"this_calculation": ["r²SCAN+U single point, with its SCF unconverged (64 atoms, 24 k-points, spin-polarised): 48 min on 32 vCPUs (Intel Xeon).", "r²SCAN+U single point, with its SCF unconverged, 11 runs (64 atoms, 8 k-points, spin-polarised): 13 to 50 min each on 16 vCPUs, summing to 6.2 h.", "r²SCAN+U single point, 12 runs (64 atoms, spin-polarised): from 50 min to 4.9 h (both of those: 8 k-points) on 32 vCPUs, summing to 29 h.", "r²SCAN+U single point, 2 runs (64 atoms, 8 k-points, spin-polarised): 17 to 34 min each on 16 vCPUs.", "Together these used 1051 vCPU-hours."]}}